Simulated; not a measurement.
{"material": "amorphous SiO₂/largely crystalline HfO₂ with an oxide layer of 75% Mg and 25% Y", "family": "dipole layers between amorphous silica and largely crystalline hafnia", "design": {"dopant": "Mg", "codopant": "Y", "share": 25}, "added_cations_1e14_per_cm2": {"Mg": 5.44, "Y": 1.81}, "method": "Learned potentials made this structure. NEP89 quenched the two films, and PET-MAD relaxed them, and then, with every mass set to 25 u, melted the middle of the stack at 5000 K, held it at 3200 K for 4.5 ps, cooled it to 1400 K in 9 ps and then to 100 K, and relaxed it. r²SCAN at 500 eV (PAW, Γ point, dipole correction) then relaxed it for up to 12 steps, towards 0.12 eV/Å. Atoms tagged 0 stayed where the potentials put them, and those tagged 2 moved as one body. The undoped stacks' and crystalline oxides' values were calculated beforehand in the DFT code, with the same PAW files. A threshold shift is the vacuum step of a blank, which is the same stack with a layer of HfO₂, less this stack's.", "check_against_measurements": "This method missed its check: for six elements, differences between mean shifts were 0.32 V off, where 0.25 was allowed and predicting no change gives 0.44. That supports a large change's direction, and not its size. The other quantities are unchecked. Measured with Y alone, in other stacks: −0.14 V for 0.1 nm of its oxide, and −0.22 V for 0.7 nm (Zheng et al., IEEE Transactions on Electron Devices, 2022).", "limits": "There is no silicon channel, gate metal or fixed charge, and the layer was put at the interface by hand. The potentials have no explicit long-range electrostatics. PET-MAD's energies favour large dipoles more than r²SCAN's do, so it probably exaggerates differences between layers. The slab's free faces can set its gap. The melt's height is fixed by an assumed volume for each oxide, which the added thickness mostly repeats.", "note": "This is one small glass. Its step scatters from glass to glass by 0.6 to 1.2 V, depending on the layer, so only the mean of many is a prediction. A state's shares are as the DFT code divides it among the atoms, and another division would give other shares.", "zero_of_the_shifts": "The blank only adds HfO₂ to HfO₂, which should shift nothing, yet its vacuum step lies 0.26 ± 0.05 V from that of the stack with no layer, for an unknown cause. So the zero of these shifts is unsure by about that much, and those from the blank were mostly more negative than the measured ones.", "threshold_shift_of_all_cells_V": {"mean": -0.3, "standard_error": 0.068, "cells": 128, "mean_from_the_stack_with_no_layer": -0.035}, "r2SCAN": {"vacuum_step_hafnia_less_silica_eV": -1.066, "slab_gap_eV": 3.9, "highest_filled_state_shares": {"O": 0.95, "Si": 0.03, "Hf": 0.0, "Y": 0.0, "Mg": 0.02}, "lowest_empty_state_shares": {"O": 0.4, "Si": 0.0, "Hf": 0.6, "Y": 0.0, "Mg": 0.0}, "threshold_shift_V": -0.2, "largest_force_left_eV_per_angstrom": 0.095, "dopants": {"Mg": {"effective_coordination_number": 4.51, "oxygen_bond_angstrom": 2.061, "share_of_its_oxygens_on_Si": 0.64, "share_of_its_oxygens_on_Hf": 0.44}, "Y": {"effective_coordination_number": 6.34, "oxygen_bond_angstrom": 2.328, "share_of_its_oxygens_on_Si": 0.67, "share_of_its_oxygens_on_Hf": 0.58}}, "Si_O_Si_bridges": 40, "oxygens_on_one_Si": 16, "O_O_bonds": 0}, "structure_from_the_learned_potentials": {"cell_angstrom": [10.5, 10.5, 28.0], "elements": "O O Si O O O O O O Si Si O Si Si Si O O O Si O O O Si O O O Si Si O O Si O O O Si O Si O O Si O O O O O Si O Si O Si Si O O Si Si Si O O O O O Si O O O O Si Si O O O O Hf O O Hf Hf O O Hf O O O Hf O O O O O O O O O Hf O O O Hf Hf O O Hf O Hf O O Hf O Hf O Hf O O O Hf O Hf Hf O O O O O Hf Hf O Hf Hf Hf Hf O O O O O O Hf O O O O Hf O O Y O Mg Y O O O O O O Mg Mg O Mg Mg Mg O", "tags": "01111011100000101111101111100001011011100010001001100011011011101101010121122121111122211211222211222111122221212111122222112112111111221122222211111111111111111", "positions_angstrom": [[4.499, 5.243, 8.023], [1.804, 2.45, 9.791], [5.189, 3.843, 11.396], [8.336, 4.606, 10.928], [7.772, 1.853, 14.033], [5.368, 9.921, 7.852], [4.796, 4.476, 12.816], [7.515, 9.782, 10.954], [10.413, 6.153, 10.206], [0.792, 3.009, 8.673], [7.914, 2.068, 6.399], [8.447, 5.785, 8.532], [2.76, 0.124, 5.658], [0.438, 2.083, 5.888], [8.868, 5.961, 10.112], [2.792, 8.955, 5.245], [1.575, 3.805, 14.272], [7.266, 8.186, 13.142], [0.351, 6.814, 14.754], [8.105, 7.207, 10.957], [2.096, 8.108, 11.586], [0.823, 3.657, 5.504], [3.469, 8.155, 10.854], [6.034, 0.829, 9.86], [9.194, 9.958, 15.069], [8.476, 1.74, 11.117], [2.491, 2.924, 11.172], [3.788, 9.513, 8.046], [1.086, 4.467, 7.954], [6.609, 2.054, 5.394], [2.963, 7.455, 6.076], [5.795, 7.388, 9.083], [4.731, 3.863, 5.768], [6.344, 2.756, 11.468], [4.893, 6.132, 9.348], [4.02, 1.155, 5.24], [0.805, 4.357, 12.998], [4.862, 8.193, 11.744], [9.571, 9.113, 12.485], [8.201, 5.135, 7.075], [9.337, 1.757, 5.646], [6.716, 5.608, 6.506], [2.459, 1.914, 12.416], [8.079, 3.522, 7.103], [2.84, 0.066, 7.278], [6.01, 0.874, 8.268], [5.625, 5.198, 10.523], [5.057, 2.26, 5.926], [9.622, 5.495, 6.305], [9.194, 3.208, 11.008], [6.934, 1.192, 11.23], [3.342, 8.028, 7.553], [1.396, 0.926, 5.198], [5.08, 5.308, 6.493], [6.364, 1.075, 14.038], [10.281, 9.605, 13.878], [7.493, 1.018, 7.589], [0.719, 0.347, 13.526], [3.958, 3.198, 10.607], [1.676, 6.366, 6.093], [3.472, 6.643, 10.076], [2.284, 0.788, 13.658], [9.936, 3.146, 9.556], [4.261, 6.503, 5.695], [3.734, 9.361, 9.698], [2.366, 1.493, 15.141], [0.707, 5.04, 6.442], [8.19, 8.608, 11.853], [0.707, 1.94, 7.47], [1.864, 4.405, 11.696], [5.08, 1.998, 7.539], [6.091, 0.543, 12.535], [9.115, 4.746, 21.263], [5.524, 4.003, 19.226], [7.456, 9.657, 17.24], [3.863, 2.159, 22.368], [7.363, 2.16, 22.37], [0.498, 4.484, 17.367], [5.612, 6.108, 22.743], [5.386, 0.847, 16.807], [2.13, 9.621, 19.252], [3.996, 2.262, 17.046], [7.13, 6.993, 17.143], [9.179, 0.418, 17.336], [0.359, 8.882, 20.987], [9.116, 3.303, 22.792], [3.863, 8.881, 20.984], [0.373, 9.751, 17.284], [9.065, 1.849, 18.829], [3.867, 6.16, 20.785], [5.643, 8.908, 19.211], [9.081, 9.649, 19.161], [7.358, 8.88, 20.985], [9.108, 9.994, 21.27], [7.361, 6.161, 20.785], [9.109, 0.86, 22.742], [3.917, 9.975, 17.219], [0.42, 8.49, 18.789], [5.611, 9.998, 21.273], [7.368, 3.631, 20.976], [2.112, 3.301, 22.786], [0.363, 2.925, 18.72], [7.117, 4.416, 17.156], [5.512, 5.976, 16.207], [5.388, 7.382, 14.763], [0.364, 6.162, 20.783], [5.616, 4.748, 21.261], [5.612, 0.863, 22.749], [0.36, 7.405, 22.373], [7.398, 1.844, 16.826], [3.862, 7.406, 22.373], [2.03, 1.822, 18.749], [9.107, 8.549, 22.797], [5.693, 1.475, 18.727], [8.995, 5.483, 17.216], [9.361, 7.168, 18.403], [7.512, 8.302, 18.723], [0.362, 2.158, 22.367], [2.111, 6.106, 22.739], [3.866, 3.63, 20.975], [2.112, 0.859, 22.74], [0.359, 0.911, 20.784], [0.165, 1.806, 16.925], [7.247, 2.981, 18.709], [7.358, 7.405, 22.374], [0.67, 8.336, 14.352], [2.426, 5.602, 17.375], [2.111, 9.993, 21.268], [7.44, 3.365, 15.303], [3.753, 8.531, 18.608], [9.377, 6.794, 15.515], [8.974, 4.388, 19.042], [2.417, 4.335, 19.06], [5.41, 2.132, 14.895], [3.869, 0.911, 20.786], [2.111, 8.549, 22.796], [3.9, 2.597, 19.034], [0.34, 5.896, 13.34], [7.359, 0.911, 20.786], [0.364, 3.631, 20.973], [5.608, 8.552, 22.802], [2.115, 4.745, 21.261], [9.112, 6.108, 22.741], [5.614, 3.305, 22.788], [7.613, 8.424, 15.339], [4.234, 6.861, 17.558], [2.014, 0.653, 17.021], [6.046, 6.275, 12.811], [6.646, 5.093, 14.659], [6.105, 10.236, 14.963], [1.48, 6.333, 15.779], [3.397, 10.188, 13.539], [1.94, 7.245, 18.451], [10.127, 3.412, 12.359], [5.944, 9.022, 10.032], [0.44, 3.181, 15.646], [3.883, 4.773, 16.138], [1.552, 6.361, 10.989], [4.915, 9.109, 13.586], [3.561, 3.113, 15.08], [9.212, 4.07, 15.591]]}, "structure_after_r2SCAN": {"cell_angstrom": [10.5, 10.5, 28.0], "elements": "O O Si O O O O O O Si Si O Si Si Si O O O Si O O O Si O O O Si Si O O Si O O O Si O Si O O Si O O O O O Si O Si O Si Si O O Si Si Si O O O O O Si O O O O Si Si O O O O Hf O O Hf Hf O O Hf O O O Hf O O O O O O O O O Hf O O O Hf Hf O O Hf O Hf O O Hf O Hf O Hf O O O Hf O Hf Hf O O O O O Hf Hf O Hf Hf Hf Hf O O O O O O Hf O O O O Hf O O Y O Mg Y O O O O O O Mg Mg O Mg Mg Mg O", "tags": "01111011100000101111101111100001011011100010001001100011011011101101010121122121111122211211222211222111122221212111122222112112111111221122222211111111111111111", "positions_angstrom": [[4.499, 5.243, 8.023], [1.845, 2.379, 9.71], [5.238, 3.846, 11.316], [8.414, 4.666, 10.964], [8.057, 1.773, 13.78], [5.368, 9.921, 7.852], [4.804, 4.398, 12.764], [7.637, 9.812, 10.756], [10.484, 6.192, 10.108], [0.792, 3.009, 8.673], [7.914, 2.068, 6.399], [8.447, 5.785, 8.532], [2.76, 0.124, 5.658], [0.438, 2.083, 5.888], [8.945, 5.982, 10.065], [2.792, 8.955, 5.245], [1.871, 3.924, 14.006], [7.391, 8.272, 12.97], [0.621, 6.872, 14.488], [8.189, 7.237, 10.874], [2.161, 8.152, 11.562], [0.823, 3.657, 5.504], [3.537, 8.175, 10.842], [6.032, 0.86, 9.844], [9.452, 9.998, 14.88], [8.55, 1.778, 11.035], [2.627, 2.927, 10.996], [3.788, 9.513, 8.046], [1.086, 4.467, 7.954], [6.609, 2.054, 5.394], [2.963, 7.455, 6.076], [5.838, 7.386, 9.014], [4.731, 3.863, 5.768], [6.417, 2.786, 11.403], [4.924, 6.152, 9.32], [4.02, 1.155, 5.24], [0.976, 4.397, 12.8], [4.965, 8.185, 11.669], [9.713, 9.192, 12.299], [8.201, 5.135, 7.075], [9.337, 1.757, 5.646], [6.716, 5.608, 6.506], [2.74, 1.94, 12.255], [8.079, 3.522, 7.103], [2.84, 0.066, 7.278], [6.01, 0.874, 8.268], [5.685, 5.241, 10.515], [5.057, 2.26, 5.926], [9.622, 5.495, 6.305], [9.254, 3.249, 10.997], [7.018, 1.227, 11.126], [3.342, 8.028, 7.553], [1.396, 0.926, 5.198], [5.08, 5.308, 6.493], [6.627, 1.05, 13.869], [10.5, 9.667, 13.658], [7.493, 1.018, 7.589], [0.944, 0.41, 13.315], [4.071, 3.246, 10.394], [1.676, 6.366, 6.093], [3.522, 6.669, 10.057], [2.516, 0.827, 13.494], [9.962, 3.213, 9.544], [4.261, 6.503, 5.695], [3.765, 9.378, 9.689], [2.588, 1.643, 14.91], [0.707, 5.04, 6.442], [8.32, 8.684, 11.691], [0.707, 1.94, 7.47], [1.95, 4.394, 11.449], [5.08, 1.998, 7.539], [6.23, 0.521, 12.402], [9.478, 4.794, 20.947], [5.894, 4.068, 18.905], [7.794, 9.627, 17.004], [4.227, 2.207, 22.053], [7.727, 2.208, 22.055], [0.859, 4.469, 17.077], [5.976, 6.156, 22.428], [5.695, 0.868, 16.578], [2.488, 9.643, 18.939], [4.304, 2.229, 16.805], [7.46, 6.957, 16.915], [9.509, 0.389, 17.048], [0.723, 8.93, 20.671], [9.48, 3.351, 22.477], [4.226, 8.929, 20.668], [0.725, 9.745, 16.976], [9.385, 1.848, 18.566], [4.231, 6.208, 20.469], [5.995, 8.876, 18.92], [9.452, 9.64, 18.87], [7.721, 8.928, 20.67], [9.471, 10.042, 20.954], [7.725, 6.209, 20.469], [9.472, 0.908, 22.427], [4.26, 9.96, 16.942], [0.783, 8.501, 18.488], [5.974, 10.046, 20.958], [7.731, 3.679, 20.661], [2.476, 3.349, 22.471], [0.664, 2.915, 18.444], [7.492, 4.398, 16.836], [5.857, 5.892, 16.005], [5.695, 7.316, 14.595], [0.727, 6.21, 20.468], [5.979, 4.796, 20.946], [5.976, 0.911, 22.434], [0.724, 7.453, 22.058], [7.74, 1.836, 16.548], [4.225, 7.454, 22.057], [2.362, 1.867, 18.514], [9.471, 8.597, 22.482], [6.044, 1.51, 18.483], [9.375, 5.465, 16.921], [9.744, 7.167, 18.07], [7.872, 8.272, 18.467], [0.725, 2.206, 22.051], [2.475, 6.154, 22.424], [4.229, 3.678, 20.659], [2.475, 0.907, 22.424], [0.723, 0.959, 20.468], [0.492, 1.786, 16.689], [7.586, 2.972, 18.422], [7.722, 7.453, 22.058], [0.897, 8.399, 14.094], [2.75, 5.615, 17.058], [2.475, 10.041, 20.952], [7.829, 3.344, 15.009], [4.102, 8.516, 18.319], [9.647, 6.798, 15.223], [9.34, 4.402, 18.742], [2.8, 4.395, 18.758], [5.709, 2.147, 14.674], [4.233, 0.959, 20.47], [2.475, 8.596, 22.48], [4.228, 2.659, 18.734], [0.583, 5.971, 13.059], [7.722, 0.959, 20.471], [0.727, 3.679, 20.657], [5.972, 8.6, 22.486], [2.479, 4.793, 20.946], [9.475, 6.156, 22.426], [5.978, 3.353, 22.472], [7.88, 8.402, 15.142], [4.574, 6.846, 17.265], [2.362, 0.674, 16.795], [6.29, 6.276, 12.642], [6.959, 5.035, 14.347], [6.374, 10.223, 14.8], [1.764, 6.39, 15.491], [3.603, 10.196, 13.444], [2.3, 7.257, 18.15], [10.242, 3.435, 12.305], [6.006, 9.018, 9.955], [0.873, 3.09, 15.371], [4.198, 4.742, 15.859], [1.584, 6.428, 10.957], [5.13, 9.097, 13.495], [3.907, 3.322, 14.454], [9.607, 4.028, 15.284]]}, "run_times": ["melt and quench of 2 cells with the learned potential PET-MAD, 64 runs (161 atoms): 2,203 to 5,291 s each on 4 vCPUs (AMD EPYC, Intel Xeon).", "r²SCAN relaxation, 128 runs (161 atoms): 107 to 1,640 s each on 16 vCPUs (AMD EPYC, Intel Xeon).", "HSE06 single point, 4 runs (161 atoms): 355 to 599 s each on 16 vCPUs (AMD EPYC)."]}